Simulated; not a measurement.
{"formula": "Mg2GeSe4", "space_group": "Pnma", "property": "self-trapping of a carrier as a small polaron", "of": {"carrier": "hole"}, "method": {"name": "r²SCAN supercell at one k-point, searched from several distortions in PBEsol, with the carrier's self-interaction avoided by taking its energy from an orbital of the distorted, neutral cell and its forces from a run with a twentieth of it, and corrected for the cell's size", "program": "VASP 6.6.1, with our DFT code for the permittivities, and pydefect 0.10.1 for the correction", "known_error": "In 34 cases in oxides and halides, of which only three were free holes, it agreed with measurement on whether a carrier traps itself."}, "notes": ["A starting distortion around a single atom was calculated for Se, and for no other element.", "The remaining notes are on the crystal's structure and ground state.", "The gap in r²SCAN is typically 20 to 30% too narrow, by our tests."], "caution": "The crystal's structure or ground state is in some doubt; see the notes after the results.", "values": {"trapping_energy_eV": 0.0}, "structure": {"cell": {"a": 13.503, "b": 7.856, "c": 6.341}, "sites": [["Mg", "4a", 0, 0, 0], ["Mg", "4c", 0.2312, 0.25, 0.4968], ["Ge", "4c", 0.4116, 0.25, 0.9108], ["Se", "4c", 0.0709, 0.25, 0.748], ["Se", "4c", 0.4073, 0.25, 0.2787], ["Se", "8d", 0.168, 0.5157, 0.2458]], "relaxed_in": "r²SCAN", "starting_structure": "a calculated one from the Materials Project"}, "ground_state": {"method": "r²SCAN", "program": "our DFT code", "energy_above_hull_meV_per_atom": 0, "magnetic_order": "none"}, "notes_on_the_results": {"notes": ["The supercell has 56 atoms, and its images lie 10.1 Å apart. In that cell, at one mean-value k-point, away from Γ, VASP relaxed five starting distortions with PBEsol, and then with r²SCAN the two lowest that stayed localised and the likeliest that didn't. In r²SCAN, at that k-point, the undistorted cell's highest filled orbital is 95% on Se, counting only what lies within spheres about the atoms. The hole's level is the energy of the highest filled orbital of the distorted, neutral cell.", "A localised hole is only metastable, and costs 0.00 eV more than a free one at the valence-band top. So the trapping energy is given as 0, though that cost is within this method's error. Its level lies 0.59 eV above that edge, and the distortion costs 0.59 eV.", "The carrier is shared by two Se, which close from 3.94 to 3.50 Å and hold 43% and 30% of its orbital.", "These energies already include pydefect's correction for the cell's small size, mostly for the ions' polarisation beyond it. It lowers the hole's energy by 0.13 eV and deepens its level by 0.26 eV, but those parts depend on the supercell, and only the totals belong to the crystal. The correction uses a high-frequency permittivity of 5.6 to 6.6 by axis, and a static permittivity of 9.8 to 11.5 by axis.", "The remaining notes are on the crystal's structure and ground state.", "Learned potentials relaxed some other structures of this formula and put them higher, and DFT didn't calculate them, so one may still be lower."]}, "run_times": {"this_property": ["Our DFT code, r²SCAN single point (28 atoms, 18 k-points): 24 s on 4 vCPUs (AMD EPYC).", "Our DFT code, r²SCAN DFPT Γ-point phonons, permittivity and Born charges with their ground state (28 atoms, 24 k-points, further k-points of its own for the field's response): 5.5 min on 16 vCPUs (AMD EPYC).", "pydefect, finite-size charge corrections, 7 runs: 3 to 6 s each on 4 vCPUs, summing to 33 s."]}}